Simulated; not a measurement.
{"formula": "La2AlGe", "space_group": "P2_1/m", "property": "magnetic ground state among collinear orders", "method": {"name": "r²SCAN", "program": "dft", "known_error": "On metals with no moment on V to Ni or in an f shell in our tests, it told rightly whether a magnet has a net moment or is an antiferromagnet in 4 of 7, gave moments to 7 of 18 that have no magnetic order, and made weak magnets' moments several times too large. Its competing phases and elements may have used any of our builds. Put on one zero, their energies agreed within 0.13 meV per atom in nine of ten, but about one magnetic run in fifty ended in another state."}, "notes": ["The moments are spins alone, and a site's is that within a sphere whose radius is about 0.4 of its atom's shortest bond.", "A label such as La1 counts that element's sites, in the structure's order.", "r²SCAN can give a metal moments that are too large, or that the real one lacks, and can choose the wrong order."], "caution": "Some of these results are doubtful; see the notes after them.", "values": {"magnetic_order": "antiferromagnetic", "kind_of_order_is_decided_in_this_method": true, "net_moment_μB_per_formula_unit": 0.0, "site_moments_μB": {"La1": [0.07, -0.07], "La2": [0.17, -0.17]}, "list_of_orders": [{"order": "the ground state's order", "energy_meV_per_magnetic_atom": -3.2}, {"order": "parallel spins", "energy_meV_per_magnetic_atom": 0}, {"order": "another order", "energy_meV_per_magnetic_atom": 1.5}, {"order": "parallel spins (0.1 μB on La)", "energy_meV_per_magnetic_atom": 1.8}]}, "structure": {"cell": {"a": 6.248, "b": 4.198, "c": 9.061, "beta": 108.02}, "sites": [["La", "2e", 0.2089, 0.25, 0.426], ["La", "2e", 0.7159, 0.25, 0.9314], ["Al", "2e", 0.6505, 0.25, 0.2818], ["Ge", "2e", 0.1462, 0.25, 0.7865]], "relaxed_in": "r²SCAN", "starting_structure": "a calculated one from the Alexandria database"}, "ground_state": {"method": "r²SCAN", "program": "dft", "energy_above_hull_meV_per_atom": 34}, "notes_on_the_results": {"notes": ["By their coarse meshes of k-points, the list's energies can be several meV off.", "Spins are parallel out to 7.53 Å, and opposed in all of the La2–La2 pairs at 7.73 Å and in none at 8.40 Å. The spins form (001) layers 1.2 to 7.4 Å apart, two up and two down.", "This is the lowest state found from 27 collinear starts. The list's distances and energies, per magnetic atom, are from rougher runs with fewer k-points, on the structure relaxed from parallel spins. With the two compared states relaxed and with the full k-points, this state lies 6.2 meV per magnetic atom below parallel spins. The list leaves out further states, from +12.5 up. The atoms that count as magnetic here are half of the La."]}}